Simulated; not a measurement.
{"formula": "Ti3Cu5", "space_group": "Fmmm", "property": "Bader charges", "method": {"name": "r²SCAN, with Bader's analysis of the density", "program": "our DFT code", "known_error": "In our tests on over 100 crystals, our DFT code's and VASP's mean charges of an element differed by 0.01 e in the median, and by about 0.3 e at most, in perchlorates, where our DFT code's match a calculation with all the electrons."}, "notes": ["Sites are numbered by element in the order of the structure's list, and are given only where an element's atoms differ by 0.05 e or more.", "A Bader charge is not an oxidation state: in a salt it's usually smaller, and in an alloy it also counts how the atoms share the space.", "Our own script averages the atoms' charges, and gives any maximum of the density on a bond between two like atoms of a non-metal or metalloid to those atoms.", "Electrons between the atoms, as in an electride, count as an atom's unless the density has a maximum there.", "The remaining notes are on the crystal's structure and ground state.", "r²SCAN can give a metal moments that are too large, or that the real one lacks, and can choose the wrong order."], "caution": "The crystal's structure or ground state is in some doubt; see the notes after the results.", "structure": {"cell": {"a": 5.554, "b": 6.742, "c": 11.563}, "sites": [["Ti", "4a", 0, 0, 0], ["Ti", "8i", 0, 0, 0.2623], ["Cu", "4b", 0, 0, 0.5], ["Cu", "16j", 0.25, 0.25, 0.118]], "relaxed_in": "r²SCAN", "starting_structure": "a calculated one from the Alexandria database"}, "values": {"mean_charges_e": {"Ti": 1.26, "Cu": -0.76}, "charges_of_unlike_sites_e": {"Ti1": 1.32, "Ti2": 1.23, "Cu1": -0.33, "Cu2": -0.86}, "mean_basin_volumes_Å3": {"Ti": 10.8, "Cu": 15.2}}, "ground_state": {"method": "r²SCAN", "program": "our DFT code", "energy_above_hull_meV_per_atom": 85, "magnetic_order": "ferromagnetic"}, "notes_on_the_results": {"notes": ["The remaining notes are on the crystal's structure and ground state.", "Another structure of this formula, one from Alexandria in space group P4/mmm, lies 58 meV per atom below the crystal."]}, "run_times": {"this_property": ["Our DFT code, r²SCAN single point with Bader charges (8 atoms, 1,080 k-points, spin-polarised): 32 s on 16 vCPUs (AMD EPYC)."]}}